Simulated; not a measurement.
{"formula": "MgFe2(PO4)2", "space_group": "P1", "property": "altermagnetism and spin splitting", "method": {"name": "r²SCAN+U (U = 2.5 eV on Fe)", "program": "dft", "known_error": "Its classing of a given order agreed with a second analysis for all 137 antiferromagnets in our tests, so it is as sure as the calculated order and structure."}, "notes": ["The remaining notes are on the crystal's structure and ground state.", "In our tests on oxides, the gap in r²SCAN with a U missed measured ones by 0.5 eV on average, and was about as often too wide as too narrow.", "r²SCAN+U can choose the wrong magnetic order, or give one to a crystal that really has none."], "structure": {"cell": {"a": 4.986, "b": 5.132, "c": 6.54, "alpha": 74.91, "beta": 87.43, "gamma": 67.2}, "sites": [["Mg", "1a", 0, 0, 0], ["Fe", "1a", 0.2293, 0.2887, 0.3586], ["Fe", "1a", 0.6544, 0.7954, 0.747], ["P", "1a", 0.3198, 0.4079, 0.8433], ["P", "1a", 0.5993, 0.6791, 0.2756], ["O", "1a", 0.1148, 0.7362, 0.7689], ["O", "1a", 0.1995, 0.2625, 0.0402], ["O", "1a", 0.3011, 0.6762, 0.2246], ["O", "1a", 0.333, 0.2319, 0.6812], ["O", "1a", 0.5612, 0.8789, 0.4261], ["O", "1a", 0.6327, 0.3889, 0.8812], ["O", "1a", 0.7178, 0.8057, 0.0682], ["O", "1a", 0.8104, 0.3692, 0.3843]], "relaxed_in": "r²SCAN+U (U = 2.5 eV on Fe)", "starting_structure": "a calculated one from the Materials Project"}, "values": {"is_altermagnet": false, "largest_spin_moment_within_a_sphere_μB": 3.46}, "ground_state": {"method": "r²SCAN+U", "program": "dft", "energy_above_hull_meV_per_atom": 37, "magnetic_order": "antiferromagnetic"}, "notes_on_the_results": {"notes": ["In the calculated order, spins are parallel out to 4.29 Å, and opposed in all of the Fe1–Fe2 pairs at 4.56 Å and in all at 4.76 Å. An element's sites are numbered as they come in the structure. The real crystal's pattern can be another.", "It isn't an altermagnet, since a translation takes one spin's atoms to the other's, which makes the two spins' bands the same at every k-point. None of the orders that were searched is one."]}}